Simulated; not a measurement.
{"formula": "YSnS", "space_group": "P4/nmm", "property": "Mössbauer parameters", "of": {"nucleus": "119Sn"}, "method": {"name": "r²SCAN", "program": "dft", "known_error": "In our tests its isomer shifts missed 27 measured ones by 0.12 mm/s on average, and its splittings were typically a quarter off, and too large for tin(II)."}, "notes": ["The parameters are for atoms at rest. Velocities are for the γ ray of 23.87 keV. The splitting has the sign of eQVzz, for the excited level's tabulated quadrupole moment Q of −132 mb (Stone, IAEA, INDC(NDS)-0833, 2021).", "The isomer shift is against CaSnO₃ or SnO₂, from the density at the nucleus by a straight line that is fitted to the measured shifts of 27 sites. How well it ranks similar crystals hasn't been tested.", "Spin–orbit coupling is left out, which can move the gradients at and beside Sn. In our tests it moved some heavy elements' by next to nothing, and Bi's in Bi₂Se₃ by over half."], "structure": {"origin_choice": 2, "cell": {"a": 3.988, "c": 8.982}, "sites": [["Y", "2c", 0.25, 0.25, 0.3136], ["Sn", "2a", 0.75, 0.25, 0], ["S", "2c", 0.25, 0.25, 0.6222]], "relaxed_in": "r²SCAN", "starting_structure": "a calculated one from the Alexandria database"}, "values": {"sites": {"Sn": {"isomer_shift_mm_per_s": 2.06, "quadrupole_splitting_mm_per_s": 1.31, "Vzz_1e21_V_per_m2": -15.8, "asymmetry": 0, "Vzz_axis": "along c"}}}, "ground_state": {"method": "r²SCAN", "program": "dft", "energy_above_hull_meV_per_atom": 79, "magnetic_order": "none"}, "notes_on_the_results": {"notes": ["At Sn, a coarser mesh of k-points changes the quadrupole splitting by 0.15 mm/s.", "By Löwdin's projections, Sn's valence shell holds 1.37 s and 2.81 p electrons, of which the p orbital along the axis of Vzz holds 1.15 electrons, and the two across it 0.83 each on average. These counts move charge from anions to cations, so they compare only between sites with like neighbours, and to about 0.03 electron. In our tests such counts followed large changes of a gradient, but not always those of about 10%. In a few test crystals an s electron was worth about +3.6 mm/s of shift, and a p electron −0.4."]}, "run_times": {"this_property": ["r²SCAN single point with electric field gradients (6 atoms, 2,700 k-points): 7 s on 16 vCPUs (Intel Xeon).", "r²SCAN single point with electric field gradients (6 atoms, 1,210 k-points): 28 s on 4 vCPUs (Intel Xeon).", "r²SCAN single point (6 atoms, 600 k-points): 21 s on 4 vCPUs (Intel Xeon).", "Together these used 5.1 vCPU-minutes."]}}